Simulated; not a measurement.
{"subject": "Diffusion of one Cu adatom on Ta(110) with Sn in a quarter of its top layer", "series": ["Adatoms on Ta(110) with Sn in a quarter of its top layer, in which the adatom changes", "Cu adatoms on Ta(110), with a solute in a quarter of its top layer, in which the solute changes"], "substrate": "The cell has Sn₄Ta₆₀ and one adatom, in 11.41 × 11.41 Å at 109°, and is 22.5 Å high. It was cut from the bcc crystal (a = 3.294 Å in r²SCAN+rVV10), with close-packed rows along x, and its lowest 32 atoms are held. The added element's arrangement is a chosen model, p(2×2), and wasn't compared with others, such as mixed, clustered or misfitted ones. The clean slab was relaxed in each semilocal method, also from one random shake, which found nothing lower by over 0.02 eV. No other reconstruction was tried, whatever the real face does.", "method": {"r²SCAN+rVV10": "Plane-wave PAW in the DFT code, with a cutoff of 450 eV (the middle of a smooth one), 3 × 3 k-points centred on Γ, Gaussian smearing of 0.15 eV extrapolated to zero, and a dipole correction. Sites and saddles were run without spin, unless a test of each found a lower magnetic state. Each site and saddle is converged to 0.03 eV/Å on DFT's own forces, and each saddle's DFT curvature along its path is negative or nearly zero, unless a doubt says otherwise. Forces had an SCF tolerance of 1e-6 eV an atom, which is looser than the default. Each energy had the default, and the program's search for lower electronic states.", "PBEsol": "Converged in the same way at its own lattice constant (-0.4%), with a cutoff of 420 eV. Its points began at r²SCAN+rVV10's, and it had no search of its own for other sites or paths.", "RPBE": "Converged in the same way at its own lattice constant (+1.4%), with a cutoff of 420 eV. Its points began at r²SCAN+rVV10's, and it had no search of its own for other sites or paths.", "search": "The learned potential PET-MAD-S v1.6.0 and then PET-OMat-S v1.0.0, corrected to this case's 28 r²SCAN+rVV10 points, proposed the structures. From 13 unlike places it found 2 sites and traced 9 paths between sites, and 5 exchanges with one surface atom, of which DFT followed the lowest if it came within about 0.6 eV of the hops. Every energy here is DFT's, but which sites a saddle joins, and the stability of each point in other directions, rest on that corrected potential.", "left_out": "The energies have no zero-point or thermal part, and no spin–orbit coupling. The cell is neutral, and the surface has no defects but those named."}, "known_errors": ["No measurement on a strained, capped, alloyed or partly covered metal was compared. Against 87 measured barriers on flat faces, mostly of metals, r²SCAN+rVV10's median error is 26% (0.08 eV), more often too high than too low, which misses our mark of 20%. Between cases that share an adatom or a substrate and differ by over 0.1 eV, it has the right order in 169 of 186 pairs, with a mean error of 47% of the mean difference. The measurements have errors too, and those of different laboratories sometimes differ severalfold. On the 67 that all three have, the median errors are 25% in r²SCAN+rVV10, 26% in PBEsol and 19% in RPBE.", "Against 26 measured adsorption energies of metal atoms, nearly all on metals, r²SCAN+rVV10's median error is 26% (0.53 eV; always guessing the measured median gives 15%), and it binds too strongly in 21. That misses our mark of 10%.", "A harder search from other starts, begun on another potential, was made for 24 random cases of this sort. It changed none of 31 barriers by over 0.03 eV, and 2 more had a value in only one of the searches. Rearranged structures are only met by chance, and it met one over 0.1 eV below the usual search's lowest in 1 of those cases. In one its lowest site was 1.6 eV (20%) higher.", "In 15 random cases on flat metals, two more layers with a finer k-mesh and more vacuum changed barriers by a mean of 0.01 eV (2% of their mean size) and at most 0.03 eV, and adsorption energies by a mean of 0.04 eV (1% or less of their mean size) and at most 0.14 eV. In 1 case the larger cell gave no barrier. In one more the two cells' lowest sites were unlike structures, 2.8 eV apart.", "In 11 random cases on flat metals, a wider cell changed barriers by a mean of 0.01 eV (3% of their mean size) and at most 0.07 eV, and adsorption energies by a mean of 0.04 eV (1% of their mean size) and at most 0.11 eV. In one more the two cells' lowest sites were unlike structures, 1.1 eV apart."], "meanings": "An adsorption energy is from the clean slab and the free atom, and is negative where the atom binds. A barrier for hopping is the highest saddle on the lowest route that was found from the adatom's lowest site to a copy of it, less that site's energy. A structure counts as rearranged, and not as a site, if an atom of the slab has left its place, or if the adatom lies over 2 Å below where it would touch the slab from above (by covalent radii). In an exchange the adatom takes a surface atom's place, and that atom becomes the adatom. Its barrier also counts from the lowest site.", "energies_eV": {"barrier for hopping, in the easiest direction": {"r²SCAN+rVV10": 0.761, "PBEsol": 0.767, "RPBE": 0.704}, "barrier for exchange with a surface atom": {"r²SCAN+rVV10": 1.137, "PBEsol": 1.093, "RPBE": 1.031}, "adsorption energy": {"r²SCAN+rVV10": -3.713, "PBEsol": -3.698, "RPBE": -2.93}}, "agreement_between_methods": ["The barrier for hopping spans 0.063 eV among these 3 methods, or 8% of their mean size.", "The adsorption energy spans 0.783 eV among these 3 methods, or 23% of their mean size.", "Of the easiest hop and exchange, the easiest hop is lower in r²SCAN+rVV10, PBEsol and RPBE.", "They agree on the sign of each energy that more than one of them gives."], "rates_per_second": {"about": "At 25, 100, 250 and 400 °C, for crossing one copy of that saddle from the site that its barrier counts from, by transition-state theory with no tunnelling or recrossing. Every method takes r²SCAN+rVV10's prefactors, which treat the adatom alone, on a held slab, as a quantum harmonic oscillator. The prefactors haven't been checked against measurements, and an error of 0.1 eV in a barrier changes a rate 49-fold at 25 °C and 5.6-fold at 400 °C.", "hopping, in the easiest direction": {"prefactor": "2.0e12, 2.0e12, 2.0e12, 2.0e12 (from vibrations of 2.1, 3.3 and 5.1 THz at the site, and 3.2 and 5.5 THz across the saddle)", "r²SCAN+rVV10": "2.8e-1, 1.1e2, 9.4e4, 4.1e6", "PBEsol": "2.2e-1, 8.8e1, 8.2e4, 3.7e6", "RPBE": "2.5e0, 6.3e2, 3.3e5, 1.1e7", "fastest_over_slowest": "12, 7.1, 4, 3"}, "exchange with a surface atom": {"prefactor": "2.0e12, 2.0e12, 2.0e12, 2.0e12 (assumed to be that for hopping in the easiest direction, so these rates may be tenfold off or more)", "r²SCAN+rVV10": "1.2e-7, 8.9e-4, 2.2e1, 6.2e3", "PBEsol": "6.8e-7, 3.5e-3, 6.0e1, 1.3e4", "RPBE": "7.5e-6, 2.4e-2, 2.4e2, 3.9e4", "fastest_over_slowest": "62, 27, 10, 6.2"}}, "routes_in_r²SCAN+rVV10": {"barrier for hopping, in the easiest direction": "Routes of this height span the whole plane. On the corrected potential one of them has 3 moves, of 2.6, 0.1 and 3.1 Å, and advances by (-1.9, 5.4) Å. A move of under 0.3 Å is the surface's own rearrangement, such as a dimer's flip.", "barrier for exchange with a surface atom": "On the corrected potential the Sn atom that is pushed out ends 2.9 Å from where the adatom was."}, "sites_and_saddles_in_r²SCAN+rVV10": {"lowest site": {"place": "0.2 Å from a long bridge (the lattice's own site)", "nearest_neighbours_A": "2 Ta at 2.59, 1 Ta at 2.72", "height_over_the_clean_slab's_outermost_atom_A": 1.44, "most_displaced_atom_of_the_slab": "Ta, by 0.09 Å", "adatom's_Bader_charge_e": -0.42, "adatom's_Hirshfeld_moment_muB": 0.0, "change_in_the_work_function_eV": -0.13, "atoms_around_the_adatom_A": "Cu 0.00 0.00 0.00; Ta 0.83 1.54 -1.91; Ta -1.17 -1.29 -1.91; Ta 1.71 -1.21 -1.73; Sn -2.08 1.47 -1.51; Ta -0.17 0.12 -4.09; Sn 3.66 1.48 -1.42; Sn -0.17 -3.95 -1.42"}, "saddle of the hop": {"energy_over_the_lowest_site_eV": 0.761, "place": "0.4 Å from a short bridge", "nearest_neighbours_A": "1 Ta at 2.43, 1 Sn at 2.58", "height_over_the_clean_slab's_outermost_atom_A": 1.62, "most_displaced_atom_of_the_slab": "Sn, by 0.19 Å", "adatom's_Bader_charge_e": -0.29, "adatom's_Hirshfeld_moment_muB": 0.0, "change_in_the_work_function_eV": -0.12, "adatom's_rough_share_of_the_motion_along_the_path": 0.94, "atoms_around_the_adatom_A": "Cu 0.00 0.00 0.00; Ta -0.40 1.08 -2.14; Sn 0.57 -1.77 -1.79; Ta 2.40 0.99 -1.89; Ta -2.33 -1.71 -2.08; Ta -3.25 0.99 -1.91"}, "saddle of the exchange": {"energy_over_the_lowest_site_eV": 1.137, "nearest_neighbours_A": "1 Sn at 2.42, 1 Ta at 2.52, 1 Ta at 2.53, 1 Ta at 2.63", "height_over_the_clean_slab's_outermost_atom_A": 0.61, "most_displaced_atom_of_the_slab": "Sn, by 1.75 Å, with its neighbours 1 Cu at 2.42, 1 Ta at 2.75, 2 Ta at 2.89 Å", "adatom's_Bader_charge_e": -0.63, "adatom's_Hirshfeld_moment_muB": 0.0, "adatom's_rough_share_of_the_motion_along_the_path": 0.66, "atoms_around_the_adatom_A": "Cu 0.00 0.00 0.00; Sn 1.36 1.92 0.59; Ta -2.10 0.84 -1.12; Ta 1.50 -1.70 -1.12; Ta -1.41 -2.00 -0.97; Ta -0.31 -0.44 -3.15; Ta -0.30 3.58 -1.09; Ta 3.48 0.91 -1.09; Ta 1.55 2.19 -3.07"}, "end of the exchange": {"nearest_neighbours_A": "1 Ta at 2.51, 1 Sn at 2.51, 3 Ta at 2.64, 2 Ta at 2.94", "height_over_the_clean_slab's_outermost_atom_A": -0.76, "most_displaced_atom_of_the_slab": "Sn, by 1.77 Å, with its neighbours 1 Cu at 2.51, 1 Ta at 2.90, 2 Ta at 2.97 Å", "place": "in the place of the atom that it pushed out", "adatom's_Bader_charge_e": -0.91, "adatom's_Hirshfeld_moment_muB": 0.0, "change_in_the_work_function_eV": 0.15, "atoms_around_the_adatom_A": "Cu 0.00 0.00 0.00; Ta -0.90 -1.28 -1.96; Sn 0.74 1.04 2.16; Ta 1.09 1.54 -1.84; Ta 1.00 -2.43 0.30; Ta -2.62 0.13 0.30; Ta -0.77 2.82 0.31; Ta 2.92 0.22 0.31; Ta -1.80 1.50 -1.92; Ta 2.01 -1.20 -1.92; Ta -1.82 -2.58 0.40; Ta 2.09 2.95 0.45"}, "other site 1": {"energy_over_the_lowest_site_eV": 0.23, "place": "a long bridge (the lattice's own site)", "nearest_neighbours_A": "1 Ta at 2.55, 1 Sn at 2.63, 1 Ta at 2.67, 1 Ta at 2.68", "height_over_the_clean_slab's_outermost_atom_A": 1.36, "most_displaced_atom_of_the_slab": "Sn, by 0.67 Å", "adatom's_Bader_charge_e": -0.43, "adatom's_Hirshfeld_moment_muB": 0.0, "change_in_the_work_function_eV": -0.03, "atoms_around_the_adatom_A": "Cu 0.00 0.00 0.00; Ta 1.17 1.45 -1.74; Sn -1.55 -1.78 -1.16; Ta -1.65 1.09 -1.79; Ta 1.39 -1.42 -1.79; Ta -0.06 -0.10 -3.92"}}, "clean_surface": {"work_function_eV": {"r²SCAN+rVV10": 4.42, "PBEsol": 4.4, "RPBE": 4.17}, "top_layer's_d_band_centre_from_the_Fermi_level_eV": {"r²SCAN+rVV10": {"Ta": 1.08}}}, "free_atom": {"moment_muB": {"r²SCAN+rVV10": 1.0, "PBEsol": 1.0, "RPBE": 1.0}}, "run_times": ["r²SCAN+rVV10 relaxation of a bulk metal in the DFT code (1 atoms): 12 s on 8 vCPUs (AMD EPYC).", "r²SCAN+rVV10 relaxation of a clean slab (64 atoms): 951 s on 16 vCPUs (AMD EPYC).", "search for sites and paths on the learned potential PET-MAD-S v1.6.0 (65 atoms): 477 s on 8 vCPUs (Intel Xeon).", "r²SCAN+rVV10 single points that steer the search in the DFT code, 4 runs (65 atoms): 329 to 661 s each on 16 vCPUs (AMD EPYC, Intel Xeon).", "search for sites and paths on the learned potential PET-OMat-S v1.0.0, corrected to the DFT points so far, 2 runs (65 atoms): 391 to 454 s each on 8 vCPUs (AMD EPYC).", "r²SCAN+rVV10 points that settle a minimum, and its search for lower states, in the DFT code, 3 runs (65 atoms): 2,100 to 6,880 s each on 16 vCPUs (Intel Xeon).", "r²SCAN+rVV10 points that settle a saddle, and its search for lower states, in the DFT code, 2 runs (65 atoms): 6,414 to 7,496 s each on 16 vCPUs (Intel Xeon).", "search for sites and paths on the learned potential PET-OMat-S v1.0.0, corrected to the DFT points so far, 2 runs (65 atoms): 352 to 424 s each on 16 vCPUs (AMD EPYC).", "r²SCAN+rVV10 single point of a clean slab, with the search for lower states, in the DFT code (64 atoms): 926 s on 16 vCPUs (AMD EPYC).", "r²SCAN+rVV10 states of a free atom in the DFT code (1 atoms): 31 s on 8 vCPUs (AMD EPYC).", "r²SCAN+rVV10 single points for the adatom's vibrations in the DFT code, 2 runs (65 atoms): 384 to 875 s each on 16 vCPUs (AMD EPYC, Intel Xeon).", "PBEsol relaxation of a bulk metal in the DFT code (1 atoms): 8 s on 8 vCPUs (AMD EPYC).", "PBEsol relaxation of a clean slab, 2 runs (64 atoms): 50 to 671 s each on 16 vCPUs (Intel Xeon).", "PBEsol single point of a clean slab, with the search for lower states, in the DFT code (64 atoms): 907 s on 16 vCPUs (Intel Xeon).", "PBEsol states of a free atom in the DFT code (1 atoms): 11 s on 8 vCPUs (AMD EPYC).", "PBEsol points that settle a minimum, and its search for lower states, in the DFT code, 2 runs (65 atoms): 456 to 873 s each on 16 vCPUs (AMD EPYC, Intel Xeon).", "PBEsol points that settle a saddle, and its search for lower states, in the DFT code, 2 runs (65 atoms): 676 to 830 s each on 16 vCPUs (AMD EPYC).", "RPBE relaxation of a bulk metal in the DFT code (1 atoms): 9 s on 8 vCPUs (AMD EPYC).", "RPBE relaxation of a clean slab, 2 runs (64 atoms): 75 to 497 s each on 16 vCPUs (AMD EPYC, Intel Xeon 6975P-C).", "RPBE single point of a clean slab, with the search for lower states, in the DFT code (64 atoms): 573 s on 16 vCPUs (AMD EPYC).", "RPBE states of a free atom in the DFT code (1 atoms): 11 s on 8 vCPUs (AMD EPYC).", "RPBE points that settle a minimum, and its search for lower states, in the DFT code, 2 runs (65 atoms): 636 to 860 s each on 16 vCPUs (AMD EPYC, Intel Xeon).", "RPBE points that settle a saddle, and its search for lower states, in the DFT code, 2 runs (65 atoms): 1,264 to 1,430 s each on 16 vCPUs (Intel Xeon)."]}